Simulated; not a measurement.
{"formula": "Nd4Os6O19", "space_group": "I23", "property": "Mössbauer parameters", "of": {"nucleus": "189Os"}, "method": {"name": "r²SCAN", "program": "our DFT code", "known_error": "These runs use our DFT code's usual PAW data, as the ground state did."}, "notes": ["The parameters are for atoms at rest. Velocities are for the γ ray of 36.2 keV. The coupling is eQVzz, for the ground level's tabulated quadrupole moment Q of +860 mb (Stone, IAEA, INDC(NDS)-0833, 2021).", "The hyperfine field rests on the calculated magnetic order, leaves out its orbital and dipolar parts, which can be as large, and isn't given as a value. It has hardly been tested at this nucleus, and may be several times off.", "The isomer shift is against a source of ¹⁸⁹Ir, from the density at the nucleus by a straight line that is fitted to the measured shifts of 5 sites. So few sites, none of them in an alloy, make the known error itself unsure, and three of them are complex ions, which we calculated in salts of our own choice. We haven't compared this nucleus's calculated couplings with measured ones. Any hyperfine field from the 4f moments of Nd is left out.", "Spin–orbit coupling is left out, which can move the gradients at and beside Os. In our tests it moved some heavy elements' by next to nothing, and Bi's in Bi₂Se₃ by over half.", "The gradients are those of the magnetic state, whose order, uneven filling of the orbitals or slight distortion can give a site a gradient or an asymmetry that the structure's symmetry forbids.", "The gradient at Os depends on how its open d shell is filled, which spin–orbit coupling, left out here, can change. In our tests on four salts of Fe with nearly degenerate d orbitals, the splittings were mostly 1.6 to 3 times too large.", "Where the asymmetry is near 1, the signs and Vzz's axis say little.", "A range runs over a site's atoms, which the magnetic state makes differ.", "The remaining notes are on the crystal's structure and ground state.", "Nd is calculated as trivalent, with its 4f electrons held in the core, so their moment and levels are left out. Its PAW file is pslibrary's, regenerated with an added f projector that was set by agreement with VASP.", "The ground state's band edges weren't searched for again with spin–orbit coupling, so its gap with that may be too wide. The ground state's two gaps alone don't show whether spin–orbit coupling has inverted the bands.", "The ground state's values with spin–orbit coupling are our DFT code's without it, plus the changes that VASP finds in r²SCAN, since our DFT code can't add it with our PAW files that hold 4f electrons in the core.", "The magnetic orders were compared without spin–orbit coupling, which is strong on Os, and can change which is lowest.", "r²SCAN can choose the wrong magnetic order, or give one to a crystal that really has none."], "caution": "The crystal's structure or ground state is in some doubt; see the notes after the results.", "values": {"sites": {"Os": {"isomer_shift_mm_per_s": {"from": 0.05, "to": 0.26}, "quadrupole_coupling_mm_per_s": {"from": -14.92, "to": -13.43}, "Vzz_1e21_V_per_m2": {"from": -20.9, "to": -18.9}, "asymmetry": {"from": 0.3, "to": 0.88}, "Vzz_axis": "along ⟨100⟩ (towards a neighbouring O)", "contact_hyperfine_field_T": null}}}, "structure": {"cell": {"a": 8.961}, "sites": [["Nd", "8c", 0.1581, 0.1581, 0.1581], ["Os", "12e", 0.3644, 0.5, 0], ["O", "2a", 0, 0, 0], ["O", "12d", 0.3211, 0, 0], ["O", "24f", 0.0267, 0.3406, 0.7179]], "relaxed_in": "r²SCAN", "starting_structure": "a measured one from the Crystallography Open Database"}, "ground_state": {"method": "r²SCAN", "program": "our DFT code", "energy_above_hull_meV_per_atom": 2, "magnetic_order_without_4f_moments": "ferrimagnetic", "kind_of_order_is_decided_in_this_method": false}, "notes_on_the_results": {"notes": ["At Os the calculation gives a contact hyperfine field of −51.1 to +47.2 T, counted as positive along the crystal's net spin moment.", "By Löwdin's projections in our DFT code, Os's d orbitals hold 5.92 electrons, and dxy + dx²−y² − (dxz + dyz)/2 − dz² is −0.22, with z along the axis of Vzz. These counts move charge from anions to cations, so they compare only between sites with like neighbours, and to about 0.03 electron. A positive imbalance makes Vzz more positive, but uneven p orbitals, which aren't counted, often outweigh it.", "The remaining notes are on the crystal's structure and ground state.", "The magnetic order is undecided, since the lowest states are too close to rank with confidence.", "In its magnetic order, a distortion shifts atoms by up to 0.02 Å, which is averaged out in the structure that is given.", "Without a U, the gap in r²SCAN of a compound with moments on an open d shell can be several times too narrow."]}, "run_times": {"this_property": ["Our DFT code, r²SCAN single point with electric field gradients (29 atoms, 256 k-points, spin-polarised): 1.9 min on 16 vCPUs (Intel Xeon).", "Our DFT code, r²SCAN single point with electric field gradients on a coarser k-mesh as a check (29 atoms, 192 k-points, spin-polarised): 69 s on 16 vCPUs (Intel Xeon).", "Our DFT code, r²SCAN single point (29 atoms, 256 k-points, spin-polarised): 1.9 min on 16 vCPUs (AMD EPYC).", "Together these used 80 vCPU-minutes."]}}